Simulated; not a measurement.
{"formula": "CaNb2O6", "space_group": "Pbcn", "property": "the electronic and static permittivities, Born charges and optical vibrations at Γ", "method": {"name": "the dielectric response, starting from the crystal as relaxed in PBE+D3", "program": "our DFT code", "run_in": "PBE+D3", "as_run": ["Our DFT code calculated the response to a field and the vibrations at Γ by perturbation theory in PBE+D3, for the relaxed crystal."], "by_quantity": ["birefringence: PBE+D3, of the electrons alone, at long wavelengths; in size", "refractive index: PBE+D3, of the electrons alone, at long wavelengths"], "in_general": "Perturbation theory gives the electronic permittivity and, except in most magnets, the Born charges. Where it can't take the ground state's functional, another stands in. Harmonic vibrations give the ions' part. Against measurements, r²SCAN's electronic permittivity was typically 5% off (HSE06's 2%), at worst 31% high or 66% low, and the top frequency 3%. Across 120 crystals, r²SCAN's static permittivity was typically 4% off below 20, and 21% above. Our DFT code gives the electrons' response and force constants. A repeat uses VASP. Our own scripts take slopes where runs give only forces or Berry phases, impose symmetry and sum rules, find the modes, and apply Gonze and Lee's formulas."}, "notes": ["Our DFT code calculated the response to a field and the vibrations at Γ by perturbation theory in PBE+D3, for the relaxed crystal."], "values": {"electronic_permittivity": 4.69, "static_permittivity": 20.4, "refractive_index": 2.166, "birefringence": 0.138, "lowest_optical_vibration_at_Γ_in_cm⁻¹": 57, "highest_vibration_at_Γ_without_the_longitudinal_shift_in_cm⁻¹": 887, "highest_vibration_at_Γ_with_the_longitudinal_shift_in_cm⁻¹": 887}, "structure": {"cell": {"a": 14.998, "b": 5.799, "c": 5.22}, "sites": [["Ca", "4c", 0, 0.2217, 0.25], ["Nb", "8d", 0.165, 0.3135, 0.7019], ["O", "8d", 0.0881, 0.098, 0.595], ["O", "8d", 0.0993, 0.4296, 0.9931], ["O", "8d", 0.2431, 0.3602, 0.378]], "relaxed_in": "PBE+D3", "starting_structure": "a measured one from the Crystallography Open Database"}, "notes_on_the_results": {"notes": ["Electronic permittivity ε∞, with the ions held: 4.48 along a, 4.53 along b and 5.08 along c, with a mean of 4.69. Well below the gap and above the vibrations, the mean gives a refractive index of 2.166, and the birefringence is 0.138.", "Born charges in e, as means over directions: Ca +2.97 (principal values +2.52, +2.54 and +3.85), Nb +5.63 (principal values +4.46, +5.76 and +6.67), O1 −2.09 (principal values −3.73, −1.46 and −1.07), O2 −2.54 (principal values −4.17, −2.15 and −1.29), O3 −2.50 (principal values −4.53, −2.17 and −0.79).", "Static permittivity, with the ions free and the cell held: 19.4 along a, 17.3 along b and 24.6 along c, with a mean of 20.4. Of the 15.7 that the ions add to the mean, 2.22 comes from the vibration at 236 cm⁻¹ (kinetic energy 50% O and 44% Nb), 2.11 from that at 244 cm⁻¹ (58% O and 37% Ca) and 1.51 from that at 123 cm⁻¹ (50% O and 42% Ca). The lowest vibration that adds 0.1 or more is at 103 cm⁻¹ (51% O, 32% Nb and 16% Ca), and adds 0.83. The polar vibrations' mean frequency, weighted by what each adds and taken over inverse squares, is 201 cm⁻¹.", "Optical vibrations at Γ, without the longitudinal shift, run from 57 to 887 cm⁻¹, and number 105. The lowest one's kinetic energy is 65% Nb and 33% O, and the highest one's 85% O and 15% Nb. With the field that a long polar wave brings, the polar vibrations reach 885 cm⁻¹ at most, so the highest frequency is still the 887 of one that isn't polar."]}, "run_times": {"this_calculation": ["Our DFT code, PBE+D3 DFPT Γ-point phonons, permittivity and Born charges with their ground state (36 atoms, 24 k-points, 96-point k-mesh for the field's response in a reduced basis): 8.7 min on 16 vCPUs (AMD EPYC)."]}}